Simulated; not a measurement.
{"formula": "Ta6W3Ru", "space_group": "P2_1/m", "property": "Mössbauer parameters", "of": {"nucleus": "99Ru"}, "method": {"name": "r²SCAN", "program": "dft", "known_error": "In our tests its isomer shifts missed 11 measured ones by 0.06 mm/s on average, of a range of 1.9."}, "notes": ["The parameters are for atoms at rest. Velocities are for the γ ray of 89.4 keV. The coupling is eQVzz, for the excited level's tabulated quadrupole moment Q of +231 mb (Stone, IAEA, INDC(NDS)-0833, 2021).", "The isomer shift is against Ru metal, from the density at the nucleus by a straight line that is fitted to the measured shifts of 11 sites. Four of those are complex ions, which we calculated in salts of our own choice. We haven't compared this nucleus's calculated couplings with measured ones.", "Spin–orbit coupling is left out, which can move the gradients at and beside Ta and W. In our tests it moved some heavy elements' by next to nothing, and Bi's in Bi₂Se₃ by over half."], "caution": "Some of these results are doubtful; see the notes after them.", "values": {"sites": {"Ru": {"isomer_shift_mm_per_s": 0.01, "quadrupole_coupling_mm_per_s": -0.09, "Vzz_1e21_V_per_m2": -1.18, "asymmetry": 0.59, "Vzz_axis": "at 54° to its shortest bond (to Ta)"}}}, "structure": {"cell": {"a": 7.892, "b": 4.573, "c": 9.658, "beta": 105.77}, "sites": [["Ta", "2e", 0.0459, 0.25, 0.399], ["Ta", "2e", 0.253, 0.25, 0.9972], ["Ta", "2e", 0.3499, 0.25, 0.2994], ["Ta", "2e", 0.4468, 0.25, 0.6029], ["Ta", "2e", 0.6511, 0.25, 0.1957], ["Ta", "2e", 0.8538, 0.25, 0.8044], ["W", "2e", 0.1509, 0.25, 0.7011], ["W", "2e", 0.7468, 0.25, 0.5], ["W", "2e", 0.951, 0.25, 0.1005], ["Ru", "2e", 0.5497, 0.25, 0.9019]], "relaxed_in": "r²SCAN", "starting_structure": "a calculated one from the Alexandria database"}, "ground_state": {"method": "r²SCAN", "program": "dft", "energy_above_hull_meV_per_atom": 13, "magnetic_order": "none"}, "notes_on_the_results": {"notes": ["At Ru, a coarser mesh of k-points changes the quadrupole coupling by 0.01 mm/s.", "By Löwdin's projections, Ru's d orbitals hold 7.29 electrons, and dxy + dx²−y² − (dxz + dyz)/2 − dz² is +0.02, with z along the axis of Vzz. These counts move charge from anions to cations, so they compare only between sites with like neighbours, and to about 0.03 electron. A positive imbalance makes Vzz more positive, but uneven p orbitals, which aren't counted, often outweigh it."]}, "run_times": {"this_property": ["r²SCAN single point with electric field gradients, 2 runs (20 atoms): 31 s (270 k-points) and 75 s (540 k-points) on 16 vCPUs (Intel Xeon).", "r²SCAN single point (20 atoms, 270 k-points): 27 s on 16 vCPUs (AMD EPYC).", "Together these used 35 vCPU-minutes."]}}